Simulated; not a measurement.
{"formula": "Rb2KInSb2", "space_group": "Ibam", "property": "effective masses", "method": {"name": "r²SCAN+rVV10 without spin–orbit coupling or phonons, as the bare bands' conductivity masses, averaged over each edge's carriers at 300 K", "program": "The DFT code and BoltzTraP2 26.3.1", "known_error": "In our tests against HSE06 with spin–orbit coupling, r²SCAN's mean masses were 8% off for the electrons of 12 semiconductors and 13% off for the holes of nine, which were mostly too light."}, "notes": ["A carrier's mass is the harmonic mean over directions.", "The distance to the next band is the least at one k-point, among the states within 0.1 eV of the edge.", "Spin–orbit coupling on its heavy atoms can change the masses markedly.", "Coordinates of k are in the reciprocal axes of the conventional cell.", "The remaining notes are on the crystal's structure and ground state.", "Without spin–orbit coupling, a narrow gap in r²SCAN+rVV10 of a compound of Sb, Te, Hg or Tl can be too wide as well as too narrow.", "With spin–orbit coupling a gap in r²SCAN+rVV10 is usually too narrow, so it needn't be nearer the real one than the gap without."], "caution": "Some of these results are doubtful; see the notes after them.", "values": {"electron_mass_mₑ": 0.52, "electron_masses_by_direction_mₑ": {"along c": 0.39, "along a": 0.55, "along b": 0.75}, "electron_density_of_states_mass_mₑ": 0.77, "effective_density_of_conduction_states_at_300_K_per_cm3": 1.7e+19, "conduction_bottom_at": "Γ", "distance_to_the_next_conduction_band_eV": 0.34, "hole_mass_mₑ": 1.9, "hole_masses_by_direction_mₑ": {"along a": 0.94, "along c": 2.8, "along b": 7.6}, "hole_density_of_states_mass_mₑ": 3.0, "effective_density_of_valence_states_at_300_K_per_cm3": 1.3e+20, "valence_top_at": "near k = (0, 0.5, 0)", "distance_to_the_next_valence_band_eV": 0.01}, "structure": {"cell": {"a": 7.94, "b": 16.108, "c": 7.497}, "sites": [["Rb", "8j", 0.2389, 0.3284, 0], ["K", "4a", 0, 0, 0.25], ["In", "4b", 0.5, 0, 0.25], ["Sb", "8j", 0.1971, 0.5998, 0]], "relaxed_in": "r²SCAN+rVV10", "starting_structure": "a calculated one from the Open Quantum Materials Database"}, "ground_state": {"method": "r²SCAN+rVV10", "program": "dft", "energy_above_hull_meV_per_atom": 0, "magnetic_order": "none"}, "notes_on_the_results": {"notes": ["With spin–orbit coupling the conduction bottom is at a point near k = (0, 1, 0.29), so the electrons' masses may differ from these.", "With spin–orbit coupling the valence top is at Γ, so the holes' masses may differ from these."]}, "run_times": {"this_property": ["r²SCAN+rVV10 single point with band energies, 6 runs (12 atoms, 3×3×3 k-mesh): from 5 s (bands at 26 k-points) to 62 s (bands at 320 k-points) on 16 vCPUs, summing to 2.4 min.", "BoltzTraP2, band interpolation and Boltzmann transport (12 atoms, 6 bands, 670 irreducible k-points): 15 s on 4 vCPUs (AMD EPYC).", "Together these used 40 vCPU-minutes."]}}